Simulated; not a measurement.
{"formula": "C2H7GdO8S", "space_group": "P-1", "property": "electronic permittivity and Born charges", "method": {"name": "HSE06 perturbation theory, with the ions held, on the structure from r²SCAN+rVV10, in its magnetic order", "program": "dft", "known_error": "In our tests of HSE06 on 15 magnetic insulators, beside four in which it gave no value or didn't finish, the electronic permittivity was typically 6% from the measured one, and no crystal's mean error was much over 10%, except in two compounds of Eu, whose values were 20 and 51% too high, but no tested crystal was molecular or hydrogen-bonded or was made of layers or chains."}, "notes": ["The indices and the reflectance, at normal incidence, hold well below the gap and above the vibrations, and the polarisability is by Clausius and Mossotti's relation. A single permittivity is a mean over directions, and the single index and the reflectance follow from the mean electronic permittivity. The principal indices are listed lowest first, and the birefringence is their spread.", "Tensors have x along a and y in the plane of a and b, and a Born tensor is that of the atom at its site's listed position, with a row for each direction of the field. An element's sites are numbered in the structure's order.", "The structure's stability wasn't tested in HSE06.", "The remaining notes are on the crystal's structure and ground state.", "The gap in r²SCAN+rVV10 is typically 20 to 30% too narrow, by our tests.", "r²SCAN+rVV10 can choose the wrong magnetic order, or give one to a crystal that really has none."], "caution": "The crystal's structure or ground state is in some doubt; see the notes after the results.", "values": {"electronic_permittivity": 2.64, "refractive_index": 1.62, "principal_refractive_indices": [1.582, 1.637, 1.652], "birefringence": 0.07, "reflectance_below_the_gap": 0.057, "electronic_polarisability_Å3_per_formula_unit": 14.5, "electronic_permittivity_tensor": [[2.68, 0, 0.09], [0, 2.68, 0.03], [0.09, 0.03, 2.55]], "born_charges_e": [{"site": "Gd", "mean": 4.05, "tensor": [[4.3, 0, -0.07], [-0.06, 4.06, -0.01], [0.2, 0, 3.8]]}, {"site": "H1", "mean": 0.62, "tensor": [[0.42, 0.19, 0.08], [0.21, 0.93, 0.44], [0.05, 0.31, 0.5]]}, {"site": "H2", "mean": 0.67, "tensor": [[0.72, -0.03, 0.42], [-0.03, 0.25, 0], [0.6, -0.03, 1.03]]}, {"site": "H3", "mean": 0.6, "tensor": [[0.68, -0.09, -0.23], [-0.08, 0.43, -0.02], [-0.33, 0, 0.68]]}, {"site": "H4", "mean": 0.59, "tensor": [[0.99, 0.18, -0.02], [0.11, 0.4, -0.01], [-0.12, -0.07, 0.38]]}, {"site": "H5", "mean": 0.1, "tensor": [[0.1, 0.05, -0.06], [0.06, 0.12, -0.1], [-0.01, -0.1, 0.08]]}, {"site": "H6", "mean": 0.17, "tensor": [[0.23, -0.05, -0.06], [-0.02, 0.21, -0.07], [-0.01, -0.06, 0.07]]}, {"site": "H7", "mean": 0.11, "tensor": [[0.17, -0.05, -0.06], [-0.04, 0.09, 0.02], [-0.02, 0.05, 0.06]]}, {"site": "C1", "mean": 1.83, "tensor": [[1.48, -0.23, 0.88], [-0.22, 2.99, -0.03], [0.81, 0.03, 1.02]]}, {"site": "C2", "mean": -0.32, "tensor": [[-0.56, -0.07, -0.13], [-0.12, -0.19, -0.03], [-0.27, -0.01, -0.2]]}, {"site": "O1", "mean": -1.26, "tensor": [[-1.11, -0.1, -0.08], [-0.1, -1.21, 0], [-0.11, 0.06, -1.46]]}, {"site": "O2", "mean": -1.62, "tensor": [[-2.44, 0.75, 0.19], [0.65, -1.35, -0.02], [0.23, -0.03, -1.06]]}, {"site": "O3", "mean": -1.62, "tensor": [[-1.02, 0.12, -0.33], [-0.25, -2.93, -0.34], [-0.35, -0.06, -0.9]]}, {"site": "O4", "mean": -1.61, "tensor": [[-1.51, 0.38, -0.51], [0.8, -2.2, 0.3], [-0.5, 0.01, -1.12]]}, {"site": "O5", "mean": -1.68, "tensor": [[-1.17, -0.32, 0.33], [-0.36, -2.09, 0.5], [0.31, 0.52, -1.79]]}, {"site": "O6", "mean": -1.15, "tensor": [[-1.23, -0.11, -0.02], [-0.05, -0.9, -0.09], [0.16, -0.08, -1.33]]}, {"site": "O7", "mean": -1.56, "tensor": [[-1.49, 0.03, 0.11], [0.04, -0.96, -0.19], [0.12, -0.21, -2.23]]}, {"site": "O8", "mean": -1.68, "tensor": [[-2.55, -0.72, -0.6], [-0.63, -1.36, -0.25], [-0.5, -0.29, -1.15]]}, {"site": "S", "mean": 3.77, "tensor": [[4.0, 0.08, 0.19], [0.1, 3.69, -0.11], [-0.24, -0.03, 3.61]]}]}, "structure": {"cell": {"a": 6.693, "b": 6.812, "c": 8.557, "alpha": 111.68, "beta": 89.84, "gamma": 107.18}, "sites": [["Gd", "2i", 0.1185, 0.3524, 0.1323], ["H", "2i", 0.0724, 0.9794, 0.7109], ["H", "2i", 0.1155, 0.2038, 0.4268], ["H", "2i", 0.1759, 0.6812, 0.5069], ["H", "2i", 0.4036, 0.6842, 0.4486], ["H", "2i", 0.485, 0.1864, 0.2804], ["H", "2i", 0.4139, 1.0285, 0.8381], ["H", "2i", 0.4531, 0.9486, 0.3354], ["C", "2i", 0.2614, 0.8852, 0.1147], ["C", "2i", 0.4574, 0.0085, 0.2336], ["O", "2i", 0.0032, 0.1811, 0.3411], ["O", "2i", 0.1624, 0.5278, 0.7368], ["O", "2i", 0.1722, 0.6804, 0.0809], ["O", "2i", 0.1811, 0.9801, 0.0401], ["O", "2i", 0.21, 0.2594, 0.8457], ["O", "2i", 0.2524, 0.6254, 0.4119], ["O", "2i", 0.3166, 0.2498, 0.5743], ["O", "2i", 0.4885, 0.4487, 0.1681], ["S", "2i", 0.3005, 0.3986, 0.7473]], "relaxed_in": "r²SCAN+rVV10", "starting_structure": "a measured one from the Crystallography Open Database"}, "ground_state": {"method": "r²SCAN+rVV10", "program": "dft", "energy_above_hull_meV_per_atom": 31, "magnetic_order": "ferromagnetic", "kind_of_order_is_decided_in_this_method": false}, "notes_on_the_results": {"notes": ["Light that passes straight through the layers has indices of 1.635 and 1.638, which differ by 0.004.", "The remaining notes are on the crystal's structure and ground state.", "The magnetic order is undecided, since the lowest states are too close to rank with confidence."]}, "run_times": {"this_property": ["HSE06 single point (38 atoms, 12 k-points, spin-polarised): 21 s on 16 vCPUs (AMD EPYC).", "HSE06 DFPT permittivity and Born charges with their ground state (38 atoms, 12 k-points, further k-points of its own for the field's response, spin-polarised): 7.3 min on 32 vCPUs (Intel Xeon).", "Together these used 4.0 vCPU-hours."]}}